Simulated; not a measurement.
{"formula": "CoP2", "space_group": "P2_1/c", "property": "the gap in a hybrid whose exact exchange follows the crystal's screening at every distance", "method": {"name": "a range-separated dielectric-dependent hybrid, starting from the crystal as relaxed in r²SCAN", "program": "dft", "run_in": "DD-RSH-CAM", "in_general": "DD-RSH-CAM (Chen et al., 2018, Phys. Rev. Materials 2, 073803) has full exact exchange at short range, and at long range a share 1/ε∞, by r²SCAN. Elements beyond Ni bring spin–orbit coupling, except beside some lanthanides. Zero-point motion is omitted. On 37 semiconductors without O or Cu, at measured cells, its mean error was 0.16 eV, and plain HSE06's 0.22. Many oxides' gaps are 0.5 to 1 eV too wide. The DFT code gives the permittivity, the screening and the levels. Our own scripts fit the range, and find the band edges, taking levels between the k-mesh's points from a like hybrid of shorter range.", "caveats": ["Where a band edge is made of d levels whose shell isn't full, DD-RSH-CAM's gap can be far too wide: by 1 to 3 eV in the monoxides from MnO to NiO (Liu et al., 2020, J. Phys.: Condens. Matter 32, 015502). In our tests it is 0.7 eV too wide in TiO₂, whose shell is empty, and in LiCoO₂, whose cobalt has no moment, it is 6.5 eV where HSE06 gives 4.2.", "If this gap lies between the filled and the empty d levels of Co, a hybrid may overstate it, since in pyrite HSE06 sets such levels over 1 eV farther apart than GW does (Zhang and Jiang, 2021, Front. Chem. 9, 747972)."]}, "notes": ["The DFT code calculated the crystal as relaxed in r²SCAN, with no atom moved, and made its orbitals self-consistent in the dielectric-dependent hybrid DD-RSH-CAM. Here its share of exact exchange falls from 100% at short range to 4.7% at long range, and the rest is PBE's. The share is half way down when two electrons are 0.33 Å apart.", "If this gap lies between the filled and the empty d levels of Co, a hybrid may overstate it, since in pyrite HSE06 sets such levels over 1 eV farther apart than GW does (Zhang and Jiang, 2021, Front. Chem. 9, 747972).", "Where a band edge is made of d levels whose shell isn't full, DD-RSH-CAM's gap can be far too wide: by 1 to 3 eV in the monoxides from MnO to NiO (Liu et al., 2020, J. Phys.: Condens. Matter 32, 015502). In our tests it is 0.7 eV too wide in TiO₂, whose shell is empty, and in LiCoO₂, whose cobalt has no moment, it is 6.5 eV where HSE06 gives 4.2."], "structure": {"cell": {"a": 5.519, "b": 5.523, "c": 5.586, "beta": 114.34}, "sites": [["Co", "4e", 0.2279, 0.0019, 0.2123], ["P", "4e", 0.1607, 0.1279, 0.8187], ["P", "4e", 0.3424, 0.6262, 0.1327]], "relaxed_in": "r²SCAN", "starting_structure": "a measured one from the Crystallography Open Database"}, "values": {"band_gap_by_DD-RSH-CAM_in_eV": 0.14, "excess_of_the_least_direct_gap_over_the_band_gap_by_DD-RSH-CAM_in_eV": 0.04, "electronic_permittivity_by_r²SCAN": 21.12, "inverse_range_of_the_screening_in_Å⁻¹": 1.44}, "notes_on_the_results": {"notes": ["The share at long range is the inverse of the electronic permittivity, which by perturbation theory in r²SCAN is 21.1, the mean of the principal values 20.4, 20.6 and 22.4.", "The inverse range, μ = 1.44 Å⁻¹, is fitted to the screening, as calculated at 656 wavevectors in the random-phase approximation on r²SCAN's bands.", "Band gap in DD-RSH-CAM, without spin–orbit coupling: 0.14 eV, indirect, from a point near k = (0.45, 0.5, −0.54) to the zone-boundary point k = (0.5, 0, 0). The least direct gap is 0.18 eV, at the zone-boundary point k = (0.5, 0, 0). Here k is in the reciprocal axes of the conventional cell."]}, "run_times": {"this_calculation": ["r²SCAN DFPT permittivity and Born charges with their ground state (12 atoms, 252 k-points, 252-point k-mesh for the density and further k-points of its own for the field's response): 63 s on 16 vCPUs (Intel Xeon).", "RPA@r²SCAN dielectric matrix at one q-point with its ground state (12 atoms, 4 k-points, 647 empty bands, 150 eV screening cutoff): 8 s on 16 vCPUs (AMD EPYC).", "DD-RSH-CAM single point (12 atoms, 90 k-points): 64 s on 16 vCPUs (AMD EPYC).", "DD-RSH-CAM's screened stand-in single point with band energies (12 atoms, 90 k-points, bands at 12 k-points): 2.6 min on 16 vCPUs (AMD EPYC).", "Together these used 77 vCPU-minutes."]}}